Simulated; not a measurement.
{"formula": "InAsTe3", "space_group": "P2_1/m", "property": "Bader charges", "method": {"name": "r²SCAN+rVV10, with Bader's analysis of the density", "program": "our DFT code", "known_error": "In our tests on over 100 crystals, our DFT code's and VASP's mean charges of an element differed by 0.01 e in the median, and by about 0.3 e at most, in perchlorates, where our DFT code's match a calculation with all the electrons."}, "notes": ["Sites are numbered by element in the order of the structure's list, and are given only where an element's atoms differ by 0.05 e or more.", "A Bader charge is not an oxidation state: in a salt it's usually smaller, and in an alloy it also counts how the atoms share the space.", "Our own script averages the atoms' charges, and gives any maximum of the density on a bond between two like atoms of a non-metal or metalloid to those atoms.", "Electrons between the atoms, as in an electride, count as an atom's unless the density has a maximum there.", "The values leave out spin–orbit coupling."], "caution": "The crystal's structure or ground state is in some doubt; see the notes after the results.", "values": {"mean_charges_e": {"In": 0.87, "As": 0.2, "Te": -0.36}, "charges_of_unlike_sites_e": {"Te1": -0.35, "Te2": -0.2, "Te3": -0.52}, "mean_basin_volumes_Å3": {"In": 19.7, "As": 21.1, "Te": 36.5}}, "structure": {"cell": {"a": 7.062, "b": 4.164, "c": 10.231, "beta": 90.56}, "sites": [["In", "2e", 0.0865, 0.25, 0.3244], ["As", "2e", 0.4043, 0.25, 0.702], ["Te", "2e", 0.0835, 0.25, 0.8426], ["Te", "2e", 0.4331, 0.25, 0.1567], ["Te", "2e", 0.7457, 0.25, 0.4979]], "relaxed_in": "r²SCAN+rVV10", "starting_structure": "a calculated one from the Alexandria database"}, "ground_state": {"method": "r²SCAN+rVV10", "program": "our DFT code", "energy_above_hull_meV_per_atom": 25, "magnetic_order": "none"}, "notes_on_the_results": {"notes": ["The remaining notes are on the crystal's structure and ground state.", "The ground state's bands, in r²SCAN+rVV10, touch or overlap only slightly, and that functional can close a real gap.", "Spin–orbit coupling takes the ground state's density of states at the Fermi level from 0.02 to 0.06 per eV per atom."]}, "run_times": {"this_property": ["Our DFT code, r²SCAN+rVV10 single point with Bader charges (10 atoms, 126 k-points): 20 s on 4 vCPUs (AMD EPYC)."]}}